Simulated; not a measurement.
{"formula": "Ni2RuPt", "space_group": "I-4m2", "property": "magnetic ordering temperature, exchange couplings and magnons", "method": {"name": "r²SCAN linear response, with a classical Monte Carlo", "program": "The DFT code and UppASD 6.0.2"}, "notes": ["The spins are turned slightly, with all the electrons free to relax, and the energy is mapped on E = −Σ J e·e over pairs of unit vectors, so a positive J favours parallel spins.", "The response is on a k-mesh of 2,025 points, with 52 empty bands and a smearing of 0.1 eV.", "The model leaves out anisotropy, which can hold a collinear order against a small gain.", "The Curie–Weiss temperature is much rougher than an ordering temperature, and can have the wrong sign where couplings compete.", "A coupling's neighbours are the number of such pairs that an atom of its first site has, on average.", "An element's sites are numbered as they come in the structure.", "The values leave out spin–orbit coupling."], "caution": "Some of these results are doubtful; see the notes after them.", "values": {"curie_temperature_K": null, "mean_field_temperature_K": null, "curie_weiss_temperature_K": 141, "model_keeps_the_order": false, "magnon_bandwidth_meV": null, "mean_spins_with_what_they_induce_μB": {"Ni2": 0.63, "Ru": 0.7}, "chief_couplings": [{"pair": "Ni2–Ru", "distance_Å": 2.62, "neighbours": 4, "J_meV": 5.82}, {"pair": "Ni2–Ru", "distance_Å": 4.49, "neighbours": 8, "J_meV": 2.08}, {"pair": "Ni2–Ru", "distance_Å": 6.96, "neighbours": 8, "J_meV": -0.66}, {"pair": "Ni2–Ni2", "distance_Å": 3.65, "neighbours": 4, "J_meV": -0.84}, {"pair": "Ru–Ru", "distance_Å": 3.65, "neighbours": 4, "J_meV": 2.62}, {"pair": "Ru–Ru", "distance_Å": 4.56, "neighbours": 8, "J_meV": -1.98}, {"pair": "Ru–Ru", "distance_Å": 5.16, "neighbours": 4, "J_meV": -1.28}]}, "structure": {"cell": {"a": 3.649, "c": 7.519}, "sites": [["Ni", "2a", 0, 0, 0], ["Ni", "2c", 0, 0.5, 0.25], ["Ru", "2b", 0, 0, 0.5], ["Pt", "2d", 0, 0.5, 0.75]], "relaxed_in": "r²SCAN", "starting_structure": "a calculated one from the Alexandria database"}, "ground_state": {"method": "r²SCAN", "program": "dft", "energy_above_hull_meV_per_atom": 116, "magnetic_order": "ferromagnetic"}, "notes_on_the_results": {"notes": ["In this calculation it is a metal. The moments on Ni1 (0.24 μB) and Pt (0.10 μB) count as induced, and not as spins.", "All of one atom's couplings add up to: Ni2 +50.5, Ru +25.3 meV. The model fades them out between 7 and 14 Å, and each sum is of the faded ones, though the chief couplings are given whole. Couplings that aren't listed change these sums markedly.", "Cooled in UppASD, the model ends in a spiral with a period of about 17 Å, 3.0 meV per spin below this order. That gain is 13.6% of the cooled state's energy. In that state the Ru–Ru pairs at 4.56 Å that are parallel in this order have a mean cosine of +0.17, and the Ni2–Ru pairs at 6.96 Å that are parallel in this order have a mean cosine of −0.50.", "In a classical Monte Carlo (UppASD) the cooled state orders at 134 K, against 168 K in mean field. Since that state isn't the collinear order that was calculated, neither of its temperatures is given as a value. Couplings from small turns may not hold so far from the calculated order, so they suggest only that turning some spins would lower it. Moments this small change their size as they turn, which the model leaves out, so the temperatures may be wrong by a factor of two or more.", "The remaining notes are on the crystal's structure and ground state.", "DFT often gives a metal weak moments that the real one lacks, so this one's may not be real."]}, "run_times": {"this_property": ["r²SCAN single point (4 atoms, 288 k-points, spin-polarised, light settings): 12 s on 4 vCPUs (Intel Xeon).", "r²SCAN single point with exchange couplings (4 atoms, 2,025 k-points, spin-polarised): 20 min on 16 vCPUs (Intel Xeon).", "UppASD, classical Heisenberg Monte Carlo temperature scan with the model's ground state (2 spins and 470 couplings per cell, supercells of some thousands of spins): 50 s on 16 vCPUs (AMD EPYC).", "Together these used 5.6 vCPU-hours."]}}